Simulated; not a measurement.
{"formula": "HfZrSi", "space_group": "Fmmm", "property": "electric field gradients and quadrupole couplings", "method": {"name": "r²SCAN", "program": "dft", "known_error": "In our tests on 74 crystals, 83 quadrupole couplings of various elements lay typically 10% from the measured ones, and within 25% four times in five, though small ones can be far off."}, "notes": ["The gradients are for atoms at rest. Vzz is the tensor's principal value of largest size. A coupling is the size of eQVzz/h, for the isotope's tabulated quadrupole moment Q (Stone, IAEA, INDC(NDS)-0833, 2021).", "Spin–orbit coupling is left out, which can move the gradients at and beside Hf. In our tests it moved some heavy elements' by next to nothing, and Bi's in Bi₂Se₃ by over half."], "caution": "Some of these results are doubtful; see the notes after them.", "values": {"sites": {"Hf": {"Vzz_1e21_V_per_m2": -5.71, "asymmetry": 0.9, "Vzz_axis": "along a", "isotope": "177Hf", "quadrupole_coupling_size_MHz": 466, "highest_NQR_line_MHz": 91.0}, "Zr": {"Vzz_1e21_V_per_m2": 4.18, "asymmetry": 0.18, "isotope": "91Zr", "quadrupole_coupling_size_MHz": 17.8, "highest_NQR_line_MHz": 5.31}, "Si": {"Vzz_1e21_V_per_m2": 4.53, "asymmetry": 0.03}}}, "structure": {"cell": {"a": 5.232, "b": 9.279, "c": 9.369}, "sites": [["Hf", "8i", 0, 0, 0.1579], ["Zr", "8h", 0, 0.3437, 0], ["Si", "8f", 0.25, 0.25, 0.25]], "relaxed_in": "r²SCAN", "starting_structure": "a calculated one from the Alexandria database"}, "ground_state": {"method": "r²SCAN", "program": "dft", "energy_above_hull_meV_per_atom": 3, "magnetic_order": "none"}, "notes_on_the_results": {"notes": ["At Zr and Si, a coarser mesh of k-points may change the gradient by up to a quarter, or by 0.04 × 10²¹ V/m² where it is small.", "Where the asymmetry is near 1, Vzz's sign and axis say little."]}, "run_times": {"this_property": ["r²SCAN single point with electric field gradients, 2 runs (6 atoms): 11 s (12×12×12 k-mesh) and 20 s (16×16×16 k-mesh) on 16 vCPUs (AMD EPYC)."]}}